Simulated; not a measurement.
{"material": "amorphous ZrO₂ on 4H-SiC", "family": "amorphous insulators on GaN and silicon carbide", "design": {"channel": "4H-SiC", "host": "Zr", "guest": null, "share": 0.1, "nitrogen": 0}, "what": "one cell of amorphous ZrO₂", "formula": "Zr33O66", "method": "Quenched from the melt with the learned potential PET-MAD, which also gave the vibrations, and relaxed with its cell in r²SCAN (our DFT code). The gap with vibrations is from one snapshot, so its difference from the gap at rest is noisy. A gap is at Γ. It passes over one filled level for every 20 anions, and up to as many empty ones that are spread over fewer than ten atoms. The optical permittivity is from r²SCAN in VASP.", "check_against_measurements": {"summary": "Barriers for holes were compared with 18 photoemission values from three groups, mostly of simple oxides on GaN. A change of insulator within one group's values was 0.63 eV off, against 1.03 eV for predicting no change, but among the metal oxides alone it was hardly better than predicting no change. Barriers for electrons failed the same check (1.6 eV off, no better than no change), and oxynitrides, the interface's own dipole and the other properties are unchecked.", "properties": {"barrier for holes": {"bar": "missed, with an error in a change of 0.63 eV, where 0.5 was allowed and predicting no change gives 1.03", "least_change_taken_as_resolved": "0.65 eV"}}, "failed": {"barrier for electrons": "an error in a change of 1.63 eV, against a bar of 0.50 and 1.60 for predicting no change"}}, "known_limit": "Against 12 measured cases on GaN and SiC, ten of this method's conduction edges were within about 0.8 eV, as often high as low. MgO's was about 3 eV too low, and that of an oxide of Al and Ti 1.5 eV too high. So a change in the barrier for electrons between insulators was no better than predicting none.", "caveats": ["By our own rule, a cell is partly crystallised if its cations' strongest Bragg peak is over half a perfect crystal's. Glassy ones have 0.15 to 0.4 of it, and some lie between.", "The hybrid's gaps of these glasses can miss those of real films by about 2 eV either way. Silica's is 9.9 eV against a measured 8.9 (Afanas'ev and Stesmans, 2000), and MgO's barriers on GaN are 2.3 eV for holes and 0.1 for electrons, against a measured 1.2 and 2.8 (Supardan and colleagues, 2019)."], "quench_ps": 13.8, "partly_crystallised": false, "density_g_cm3": 5.198, "optical_permittivity_zz": 4.45, "gap_ev": {"r2scan": 4.142, "hse06": 5.221, "dielectric_dependent_pbe0": 5.747, "dielectric_dependent_pbe0_with_vibrations": 5.425}, "cations": {"Zr": {"anions_around": 6.576, "median_bond_angstrom": 2.127}}, "largest_force_left_ev_angstrom": 0.05, "structure_from_learned_potential": {"lattice_angstrom": [[10.914, 0.0, 0.0], [0.0, 10.914, 0.0], [0.0, 0.0, 10.914]], "sites_fractional": [["Zr", 0.9838, 0.6123, 0.3462], ["Zr", 0.788, 0.0352, 0.3389], ["Zr", 0.1583, 0.066, 0.7076], ["Zr", 0.7185, 0.5517, 0.9064], ["Zr", 0.1551, 0.3522, 0.4912], ["O", 0.6399, 0.4004, 0.0141], ["O", 0.3386, 0.0093, 0.7161], ["Zr", 0.5812, 0.5235, 0.2281], ["O", 0.8112, 0.8984, 0.4738], ["O", 0.3781, 0.6509, 0.0207], ["O", 0.9745, 0.2731, 0.0751], ["O", 0.986, 0.0611, 0.6098], ["O", 0.6632, 0.3928, 0.4925], ["Zr", 0.6318, 0.0363, 0.0185], ["O", 0.0725, 0.0218, 0.8665], ["O", 0.6461, 0.6284, 0.0937], ["O", 0.5316, 0.1484, 0.9034], ["O", 0.6367, 0.9128, 0.3255], ["Zr", 0.4153, 0.2008, 0.2552], ["O", 0.6885, 0.4253, 0.7636], ["O", 0.865, 0.4484, 0.9593], ["O", 0.1694, 0.5911, 0.102], ["Zr", 0.7803, 0.8531, 0.769], ["O", 0.2501, 0.1603, 0.8785], ["Zr", 0.9369, 0.4004, 0.7631], ["O", 0.5482, 0.1111, 0.1658], ["Zr", 0.0389, 0.4721, 0.0437], ["Zr", 0.5252, 0.0452, 0.7285], ["O", 0.9782, 0.0059, 0.3422], ["O", 0.1734, 0.9268, 0.5686], ["O", 0.8162, 0.9678, 0.918], ["O", 0.0065, 0.6937, 0.5273], ["O", 0.7607, 0.164, 0.4723], ["O", 0.8116, 0.9478, 0.1664], ["O", 0.1861, 0.243, 0.6507], ["Zr", 0.5454, 0.3274, 0.8652], ["Zr", 0.5084, 0.762, 0.9384], ["O", 0.7121, 0.406, 0.2618], ["O", 0.895, 0.2147, 0.8084], ["O", 0.873, 0.3304, 0.6], ["Zr", 0.7235, 0.542, 0.5965], ["O", 0.5344, 0.5707, 0.862], ["O", 0.7162, 0.0094, 0.6881], ["O", 0.0781, 0.3663, 0.8834], ["Zr", 0.4029, 0.5741, 0.7279], ["Zr", 0.222, 0.0164, 0.0026], ["Zr", 0.0626, 0.6611, 0.7085], ["O", 0.1501, 0.528, 0.3915], ["Zr", 0.2465, 0.3377, 0.8225], ["O", 0.5786, 0.2179, 0.683], ["O", 0.1861, 0.7832, 0.7784], ["Zr", 0.1022, 0.2155, 0.2191], ["O", 0.5824, 0.8628, 0.082], ["O", 0.383, 0.3656, 0.9608], ["O", 0.2342, 0.242, 0.3537], ["O", 0.3346, 0.4188, 0.496], ["O", 0.3995, 0.579, 0.262], ["Zr", 0.8315, 0.1468, 0.6431], ["Zr", 0.7048, 0.7859, 0.1971], ["O", 0.578, 0.9271, 0.8596], ["O", 0.7586, 0.1748, 0.0178], ["O", 0.6937, 0.7276, 0.6173], ["O", 0.0726, 0.7889, 0.3365], ["O", 0.5196, 0.5439, 0.5785], ["O", 0.0141, 0.3018, 0.3813], ["Zr", 0.3228, 0.5926, 0.4318], ["Zr", 0.3271, 0.4826, 0.1017], ["Zr", 0.8244, 0.3332, 0.4034], ["O", 0.5068, 0.9295, 0.5805], ["O", 0.2589, 0.5344, 0.8373], ["O", 0.1218, 0.8472, 0.0601], ["O", 0.8586, 0.5731, 0.7357], ["O", 0.0778, 0.4672, 0.654], ["O", 0.8492, 0.5294, 0.4482], ["O", 0.4142, 0.3746, 0.7268], ["O", 0.4328, 0.7561, 0.7595], ["O", 0.2638, 0.652, 0.6047], ["O", 0.27, 0.1148, 0.156], ["Zr", 0.6012, 0.8108, 0.476], ["Zr", 0.3311, 0.8389, 0.6209], ["Zr", 0.9981, 0.8814, 0.1954], ["Zr", 0.7969, 0.329, 0.1104], ["O", 0.4773, 0.2067, 0.4252], ["O", 0.4543, 0.3711, 0.2004], ["O", 0.8292, 0.207, 0.2566], ["O", 0.4143, 0.7589, 0.4605], ["O", 0.8846, 0.7255, 0.2135], ["O", 0.0423, 0.6226, 0.9003], ["Zr", 0.208, 0.7178, 0.9554], ["Zr", 0.9959, 0.881, 0.5045], ["O", 0.945, 0.824, 0.7036], ["Zr", 0.5029, 0.3334, 0.5518], ["O", 0.0487, 0.0592, 0.109], ["Zr", 0.9301, 0.1065, 0.9605], ["O", 0.7092, 0.7337, 0.891], ["O", 0.9424, 0.4801, 0.2037], ["O", 0.339, 0.881, 0.9654], ["O", 0.6365, 0.6693, 0.3371], ["O", 0.1832, 0.3607, 0.1287]]}, "structure_after_r2scan": {"lattice_angstrom": [[11.051, -0.122, 0.192], [-0.122, 10.981, -0.09], [0.192, -0.09, 10.71]], "sites_fractional": [["Zr", 0.9868, 0.6159, 0.3441], ["Zr", 0.7938, 0.0347, 0.3476], ["Zr", 0.1687, 0.0772, 0.7028], ["Zr", 0.7219, 0.5536, 0.9051], ["Zr", 0.1538, 0.3566, 0.4889], ["O", 0.6388, 0.4023, 0.0215], ["O", 0.3384, 0.0056, 0.7248], ["Zr", 0.5807, 0.5072, 0.2108], ["O", 0.8373, 0.9558, 0.5158], ["O", 0.3828, 0.6514, 0.0294], ["O", 0.9741, 0.2725, 0.0684], ["O", 0.017, 0.0789, 0.5969], ["O", 0.6522, 0.3972, 0.5011], ["Zr", 0.6337, 0.0322, 0.0226], ["O", 0.0757, 0.0241, 0.8578], ["O", 0.6511, 0.6293, 0.085], ["O", 0.539, 0.1489, 0.9094], ["O", 0.6614, 0.8901, 0.3574], ["Zr", 0.4049, 0.1943, 0.2488], ["O", 0.6918, 0.4199, 0.7652], ["O", 0.8643, 0.4463, 0.9565], ["O", 0.1677, 0.5945, 0.1026], ["Zr", 0.7784, 0.8592, 0.758], ["O", 0.2503, 0.166, 0.8772], ["Zr", 0.9332, 0.3949, 0.7592], ["O", 0.5429, 0.1024, 0.1713], ["Zr", 0.0394, 0.4737, 0.0368], ["Zr", 0.5242, 0.0413, 0.7371], ["O", 0.9817, 0.0061, 0.3369], ["O", 0.1827, 0.9269, 0.5662], ["O", 0.8173, 0.9642, 0.9189], ["O", 0.0069, 0.7007, 0.5234], ["O", 0.7482, 0.1704, 0.4732], ["O", 0.8105, 0.9446, 0.1714], ["O", 0.2028, 0.2554, 0.6476], ["Zr", 0.5447, 0.3267, 0.864], ["Zr", 0.5163, 0.7565, 0.9464], ["O", 0.7086, 0.4004, 0.263], ["O", 0.9001, 0.207, 0.7994], ["O", 0.8744, 0.3216, 0.5952], ["Zr", 0.7251, 0.5463, 0.5969], ["O", 0.5414, 0.5705, 0.8569], ["O", 0.7138, 0.0286, 0.709], ["O", 0.0768, 0.3662, 0.8726], ["Zr", 0.4054, 0.5745, 0.7276], ["Zr", 0.2174, 0.0131, 0.9962], ["Zr", 0.0527, 0.6641, 0.7095], ["O", 0.1499, 0.5294, 0.3872], ["Zr", 0.2497, 0.3398, 0.8257], ["O", 0.5514, 0.2148, 0.6821], ["O", 0.1803, 0.7843, 0.7772], ["Zr", 0.0948, 0.2179, 0.2142], ["O", 0.5865, 0.8593, 0.0938], ["O", 0.3868, 0.3662, 0.9615], ["O", 0.2274, 0.247, 0.3483], ["O", 0.3385, 0.426, 0.4939], ["O", 0.4029, 0.5708, 0.2589], ["Zr", 0.8454, 0.1325, 0.6274], ["Zr", 0.7061, 0.7795, 0.2028], ["O", 0.5736, 0.9234, 0.8691], ["O", 0.7594, 0.1724, 0.0189], ["O", 0.7137, 0.7336, 0.6042], ["O", 0.0735, 0.7928, 0.3273], ["O", 0.5269, 0.5918, 0.5721], ["O", 0.0115, 0.3059, 0.3797], ["Zr", 0.3168, 0.596, 0.4271], ["Zr", 0.3224, 0.4852, 0.1023], ["Zr", 0.8216, 0.3342, 0.4045], ["O", 0.5116, 0.901, 0.6052], ["O", 0.2638, 0.5341, 0.8527], ["O", 0.1138, 0.8455, 0.0474], ["O", 0.8578, 0.5718, 0.7356], ["O", 0.0694, 0.4717, 0.646], ["O", 0.8492, 0.5285, 0.4499], ["O", 0.4175, 0.3839, 0.724], ["O", 0.4143, 0.7508, 0.7835], ["O", 0.2672, 0.6442, 0.6125], ["O", 0.2615, 0.1159, 0.15], ["Zr", 0.5786, 0.7742, 0.4841], ["Zr", 0.3247, 0.8341, 0.6337], ["Zr", 0.9946, 0.881, 0.1877], ["Zr", 0.7989, 0.3268, 0.108], ["O", 0.4599, 0.1929, 0.4243], ["O", 0.4473, 0.3629, 0.197], ["O", 0.833, 0.2051, 0.2576], ["O", 0.3929, 0.7675, 0.4536], ["O", 0.8824, 0.7243, 0.2194], ["O", 0.0423, 0.6194, 0.899], ["Zr", 0.2187, 0.7171, 0.9524], ["Zr", 0.0116, 0.8919, 0.5024], ["O", 0.9467, 0.8304, 0.7047], ["Zr", 0.4927, 0.3211, 0.5444], ["O", 0.0444, 0.0592, 0.1028], ["Zr", 0.93, 0.1046, 0.9541], ["O", 0.7101, 0.7347, 0.8785], ["O", 0.9414, 0.48, 0.2026], ["O", 0.3348, 0.8804, 0.9778], ["O", 0.6284, 0.6534, 0.3293], ["O", 0.1777, 0.3632, 0.1203]]}, "run_times": ["r²SCAN and HSE06 on the channel's crystal in our DFT code (8 atoms): 8 s on 16 vCPUs (Intel Xeon).", "melt, quench and vibrations of the glass with PET-MAD, 6 runs (99 atoms): 888 to 1,535 s each on 4 vCPUs (AMD EPYC, Intel Xeon).", "r²SCAN relaxation of the glass in our DFT code, 6 runs (99 atoms): 70 to 394 s each on 16 vCPUs (AMD EPYC, Intel Xeon).", "levels of the glass in our DFT code, once with HSE06 and twice with dielectric-dependent PBE0, 6 runs (99 atoms): 195 to 486 s each on 16 vCPUs (AMD EPYC, Intel Xeon).", "melt and quench of the insulator on the channel with PET-MAD, 10 runs (273 atoms): 609 to 1,631 s each on 16 vCPUs (AMD EPYC, Intel Xeon).", "r²SCAN relaxation of the stack in our DFT code, 10 runs (369 atoms): 152 to 483 s each on 16 vCPUs (AMD EPYC, Intel Xeon)."]}